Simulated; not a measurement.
{"formula": "K3Ce2TmS6", "space_group": "C2/m", "property": "effective masses", "method": {"name": "r²SCAN+rVV10 without spin–orbit coupling or phonons, as the bare bands' conductivity masses, averaged over each edge's carriers at 300 K", "program": "Our DFT code and BoltzTraP2 26.3.1", "known_error": "We have no test on magnets or on bands as narrow as its holes', whose masses depend strongly on the functional, and whose real carriers often hop as small polarons."}, "notes": ["A carrier's mass is the harmonic mean over directions.", "The distance to the next band is the least at one k-point, among the states within 0.1 eV of the edge.", "The masses are averaged over magnetic domains.", "Real 4f levels, which are left out, can lie within the gap, and then take the place of a band edge.", "The moments are held in their order, which a real crystal may have lost at 300 K. Another order, even of nearly the same energy, can halve or double a heavy mass.", "Values are capped at 50 mₑ. A heavier mass is only rough, and the interpolation's noise can make it far too light.", "The remaining notes are on the crystal's structure and ground state.", "Tm is calculated as trivalent, with its 4f electrons held in the core, so their moment and levels are left out. Its PAW file is pslibrary's, regenerated with an added f projector that was set by agreement with VASP.", "r²SCAN leaves the 4f electron of trivalent Ce at the Fermi level, which can make an insulator a metal. A partly filled 4f shell has several states in r²SCAN, and a calculation can end in one that is up to 0.1 eV per atom above the lowest. Tm's empty 4f level may really lie below the conduction band, and narrow the gap.", "r²SCAN+rVV10 can choose the wrong magnetic order, or give one to a crystal that really has none."], "caution": "Some of these results are doubtful; see the notes after them.", "structure": {"cell": {"a": 7.158, "b": 12.398, "c": 7.643, "beta": 108.22}, "sites": [["K", "2a", 0, 0, 0], ["K", "4g", 0, 0.3318, 0], ["Ce", "4h", 0, 0.1665, 0.5], ["Tm", "2d", 0, 0.5, 0.5], ["S", "4i", 0.2493, 0, 0.7069], ["S", "8j", 0.2289, 0.34, 0.7069]], "relaxed_in": "r²SCAN+rVV10", "starting_structure": "a calculated one from the Alexandria database"}, "values": {"electron_mass_mₑ": 1.9, "electron_masses_by_direction_mₑ": {"at 12° from the normal to the ab plane": 1.6, "across that direction": 2.1}, "electron_density_of_states_mass_mₑ": 2.7, "effective_density_of_conduction_states_at_300_K_per_cm3": 1.1e+20, "distance_to_the_next_conduction_band_of_its_spin_eV": 0.0, "hole_mass_mₑ": "over 50", "hole_masses_by_direction_mₑ": {"along b": 34, "along a": "over 50", "normal to the ab plane": "over 50"}, "hole_density_of_states_mass_mₑ": 19, "effective_density_of_valence_states_at_300_K_per_cm3": 2.1e+21, "distance_to_the_next_valence_band_of_its_spin_eV": 0.0}, "ground_state": {"method": "r²SCAN+rVV10", "program": "our DFT code", "energy_above_hull_meV_per_atom": 9, "magnetic_order_without_the_4f_moments_of_Tm": "antiferromagnetic"}, "notes_on_the_results": {"notes": ["Two bands of one spin meet at the conduction bottom, to within 5 meV.", "Holes: 33.7 mₑ along b, 98 along a and 3200 normal to the ab plane, with a harmonic mean of 75. Their density-of-states mass, with all bands and valleys, is 19.1 mₑ. At the edge's own wavevector, the next band of its spin lies 0.08 eV lower. Among the states within 0.1 eV of the edge, that vertical distance falls to zero.", "The gap of these bands, 0.85 eV, is well under HSE06's, 3.01, so their edges may be other states than the real ones, or have other shapes.", "The conduction band may be cerium's 4f, which r²SCAN misplaces.", "The magnetic cell is twice as large as the crystal's primitive cell. That folds the bands, so the next band can be the same one, brought from another wavevector.", "The remaining notes are on the crystal's structure and ground state.", "Beside the open 4f shell of trivalent Ce, the gap in r²SCAN+rVV10 usually opens at the 4f levels, and one of this size was typically a third of HSE06's in our tests."]}, "run_times": {"this_property": ["Our DFT code, r²SCAN+rVV10 single point with band energies, 6 runs (24 atoms, 90 k-points, spin-polarised): from 75 s (bands at 46 k-points) to 12 min (bands at 320 k-points) on 16 vCPUs, summing to 42 min.", "BoltzTraP2, band interpolation and Boltzmann transport (24 atoms, 22 bands, 565 irreducible k-points): 31 s on 4 vCPUs (AMD EPYC).", "Together these used 11 vCPU-hours."]}}